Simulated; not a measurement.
{"material": "CuSe₂ on β-Ga₂O₃(001)", "family": "contacts to zinc oxide and gallium oxide", "design": {"semiconductor": "beta-Ga2O3", "face": "(001)", "contact": "CuSe2"}, "name": "CuSe₂ on β-Ga₂O₃(001)", "semiconductor": "beta-Ga2O3", "semiconductor_face": "(001)", "contact": "CuSe2", "contact_structure": "relaxed from COD 4105298", "contact_space_group": "Pnnm", "spin": "none, so any magnetic order is left out", "terminating_element": null, "segregated_element": null, "method": "Periodic cells of alternating semiconductor and contact, each with two interfaces and its own orientation of the contact, which takes the strain. The learned potential PET-MAD chose each cell's endings and arrangement. The DFT code then relaxed all but the semiconductor's middle in r²SCAN (with that build's own PAW datasets, at 540 eV). That build's own runs of the bulk crystals set its energies and levels against tables of the crystals' lattices, energies of formation and HSE06 band edges. Those tables and the comparison with measurements were made beforehand, with older builds of the DFT code. The potential searched each cell twice, on slabs with 6 and with 12 Å of the contact, and the first structure was kept unless the second was over 0.02 J/m² lower by that potential. A barrier joins r²SCAN's Fermi level to the bulk's HSE06 band edges through the electrostatic potential in that middle. It and the interface energy are means of the cell's two interfaces. The interface energy is against the bulk semiconductor and the strained contact, whose strain energy is the learned potential's, at the chemical potentials given, which are in the middle of any range that is left free, and against the pure element for any added atoms. That with no reservoir has each cell at the potentials that favour it least, of those that the two crystals allow. A relaxation has settled once its forces are under 0.12 eV/Å and the next step promises under 0.03 eV, or once they are under 0.35 eV/Å and two steps have gained under 0.03 eV.", "check_against_measurements": {"summary": "This method failed its comparison with measurements on such contacts. Against published electron barriers of 28 contacts on ZnO and β-Ga₂O₃, it was 0.57 eV off (root mean square), and 0.28 eV too low on average. The difference between two contacts was 0.75 eV off, which is worse than the 0.25 eV of predicting none, as it makes barriers vary with the metal far more than measured ones do. Compounds and interface energies are unchecked. That comparison came before the search was made to favour stoichiometric faces, and a rerun of most of its cases was still worse than predicting none. The calculated gaps of ZnO and β-Ga₂O₃ are only 2.50 and 4.19 eV, against a measured 3.35 (as quoted in Allen's thesis, University of Canterbury, 2008) and 4.88 (as quoted by Mock et al., Physical Review B 96, 245205, 2017), so hole barriers are probably too low. So these values are this method's, and aren't known to be a real contact's.", "properties": {}}, "notes": ["every interface is clean and at 0 K; the search lets the outer 3 to 4 Å of each crystal mix, which for a reactive metal can take up most or all of the contact, as that may be only 11 Å thick", "the search is short and can miss the lowest arrangement, and the barriers have no image lowering or band bending", "the k-mesh is shifted to leave out the zone's centre, so states at a band's very edge aren't sampled; a negative barrier means that the Fermi level lies in the band, and its size is rough", "in choosing the cells, any more or less O than a stoichiometric face has was priced at whichever end of the semiconductor's range of chemical potentials favours it least"], "caution": "Some of these results are doubtful; see the notes after them.", "electron_barrier_eV": 1.2, "hole_barrier_eV": 2.99, "hse06_band_gap_eV": 4.19, "interface_energy_J_per_m2": 1.37, "interface_energy_with_no_reservoir_J_per_m2": 1.38, "values_are": "means over the cells", "cells_without_a_result": 0, "barrier_standard_error_eV": 0.19, "barrier_standard_error_is": "from the 0.27 eV by which such a contact's cells usually scatter", "chemical_potentials_against_the_elements_eV": {"Ga": -2.61, "O": -1.74, "Cu": -0.2, "Se": -0.1}, "cells": [{"contact_face": "(010)", "contact_strains_percent": [0.6, -2.4], "area_angstrom2": 74.5, "formula": "Cu17Ga64O96Se32", "electron_barrier_eV": 1.35, "hole_barrier_eV": 2.84, "interface_energy_J_per_m2": 1.3, "k_mesh": [4, 2, 1], "largest_force_eV_per_angstrom": 0.102, "relaxation_settled": true, "thickest_mixed_layer_angstrom": 0.0, "contact_atoms": 49, "contact_atoms_over_3.6_angstrom_from_the_semiconductors": 36, "structure_from_the_learned_potential": {"lattice_angstrom": [[-1.519, 6.128, 0.0], [-12.153, 0.0, 0.0], [3.554, 2.91, 36.938]], "species": ["Cu", "Cu", "Cu", "Cu", "Se", "Se", "Se", "Se", "Se", "Se", "Cu", "Cu", "Se", "Se", "O", "O", "O", "O", "Ga", "Ga", "Ga", "Ga", "O", "O", "O", "O", "Ga", "Ga", "Ga", "Ga", "O", "O", "O", "O", "O", "O", "O", "O", "Ga", "Ga", "Ga", "Ga", "O", "O", "O", "O", "Ga", "Ga", "Ga", "Ga", "O", "O", "O", "O", "O", "O", "O", "O", "Ga", "Ga", "Ga", "Ga", "O", "O", "O", "O", "Ga", "Ga", "Ga", "Ga", "O", "O", "O", "O", "O", "O", "O", "O", "Ga", "Ga", "Ga", "Ga", "O", "O", "O", "O", "Ga", "Ga", "Ga", "Ga", "O", "O", "O", "O", "O", "O", "O", "O", "Ga", "Ga", "Ga", "Ga", "O", "O", "O", "O", "Ga", "Ga", "Ga", "Ga", "O", "O", "O", "O", "O", "O", "O", "O", "Ga", "Ga", "Ga", "Ga", "O", "O", "O", "O", "Ga", "Ga", "Ga", "Ga", "O", "O", "O", "O", "O", "O", "O", "O", "Ga", "Ga", "Ga", "Ga", "O", "O", "O", "O", "Ga", "Ga", "Ga", "Ga", "O", "O", "O", "O", "O", "O", "O", "O", "Ga", "Ga", "Ga", "Ga", "O", "O", "O", "Ga", "O", "Ga", "Ga", "Ga", "O", "O", "O", "O", "Se", "Cu", "Se", "Se", "Cu", "Cu", "Se", "Se", "Se", "Se", "Se", "Cu", "Cu", "Cu", "Cu", "Se", "Se", "Se", "Se", "Se", "Se", "Se", "Se", "Cu", "Cu", "Cu", "Cu", "Se", "Se", "Se", "Se", "Se", "Se", "Se", "Se"], "cartesian_positions_angstrom": [[-7.209, 1.19, -15.469], [-5.377, 5.854, -15.372], [-1.998, 4.266, -15.462], [-10.69, 2.554, -15.309], [-8.347, 3.197, -14.547], [-11.88, 4.868, -14.623], [-5.042, 1.759, -14.462], [-1.642, 0.267, -14.523], [-10.889, 1.855, -13.003], [-1.639, 3.698, -12.472], [-12.291, 5.684, -12.467], [-0.967, 1.3, -12.363], [-5.822, 4.729, -11.769], [-9.397, 4.714, -11.744], [-1.488, 0.278, -10.754], [-4.5, 0.096, -10.743], [-7.643, 0.073, -10.694], [-12.168, 6.083, -10.61], [-7.592, 3.374, -10.274], [-1.524, 3.378, -10.124], [-10.554, 3.351, -10.083], [-4.641, 3.368, -10.095], [-6.117, 2.246, -9.989], [-3.109, 2.404, -9.922], [-9.056, 2.281, -9.888], [-12.102, 2.412, -9.884], [-12.161, 0.443, -9.557], [-2.955, 0.493, -9.554], [-9.172, 0.42, -9.485], [-6.086, 0.411, -9.473], [-7.57, 4.661, -8.886], [-4.549, 4.712, -8.814], [-1.56, 4.676, -8.803], [-10.618, 4.669, -8.753], [-4.556, 0.625, -8.157], [-1.518, 0.642, -8.119], [-7.581, 0.594, -8.112], [-10.649, 0.615, -8.098], [-6.064, 4.852, -7.428], [-3.04, 4.856, -7.41], [-12.161, 4.854, -7.395], [-9.124, 4.84, -7.392], [-6.068, 2.928, -7.165], [-9.115, 2.927, -7.117], [-3.045, 2.936, -7.115], [-12.156, 2.944, -7.094], [-7.59, 1.945, -6.813], [-4.556, 1.935, -6.807], [-10.64, 1.946, -6.789], [-1.522, 1.954, -6.79], [-1.527, 5.225, -6.257], [-10.636, 5.232, -6.247], [-7.585, 5.198, -6.279], [-4.562, 5.222, -6.263], [-10.634, 1.48, -5.024], [-7.59, 1.488, -5.038], [-4.561, 1.478, -5.036], [-1.521, 1.479, -5.026], [-1.519, 4.751, -4.484], [-10.634, 4.751, -4.484], [-7.596, 4.751, -4.484], [-4.557, 4.751, -4.484], [-12.153, 3.757, -4.196], [-9.115, 3.757, -4.196], [-6.076, 3.757, -4.196], [-3.038, 3.757, -4.196], [-12.153, 1.848, -3.866], [-9.115, 1.848, -3.866], [-6.076, 1.848, -3.866], [-3.038, 1.848, -3.866], [-1.519, 6.085, -3.178], [-10.634, 6.085, -3.178], [-7.596, 6.085, -3.178], [-4.557, 6.085, -3.178], [-10.634, 2.013, -2.462], [-7.596, 2.013, -2.462], [-4.557, 2.013, -2.462], [-1.519, 2.013, -2.462], [-10.634, 0.123, -1.775], [-7.596, 0.123, -1.775], [-4.557, 0.123, -1.775], [-1.519, 0.123, -1.775], [-12.153, 4.341, -1.445], [-9.115, 4.341, -1.445], [-6.076, 4.341, -1.445], [-3.038, 4.341, -1.445], [-10.634, 3.348, -1.156], [-7.596, 3.348, -1.156], [-4.557, 3.348, -1.156], [-1.519, 3.348, -1.156], [-12.153, 0.476, -0.616], [-9.115, 0.476, -0.616], [-6.076, 0.476, -0.616], [-3.038, 0.476, -0.616], [-10.634, 2.88, 0.616], [-7.596, 2.88, 0.616], [-4.557, 2.88, 0.616], [-1.519, 2.88, 0.616], [-12.153, 0.008, 1.156], [-9.115, 0.008, 1.156], [-6.076, 0.008, 1.156], [-3.038, 0.008, 1.156], [-12.153, 5.143, 1.445], [-9.115, 5.143, 1.445], [-6.076, 5.143, 1.445], [-3.038, 5.143, 1.445], [-12.153, 3.233, 1.775], [-9.115, 3.233, 1.775], [-6.076, 3.233, 1.775], [-3.038, 3.233, 1.775], [-12.153, 1.343, 2.462], [-9.115, 1.343, 2.462], [-6.076, 1.343, 2.462], [-3.038, 1.343, 2.462], [-10.634, 3.399, 3.178], [-7.596, 3.399, 3.178], [-4.557, 3.399, 3.178], [-1.519, 3.399, 3.178], [-10.634, 1.509, 3.866], [-7.596, 1.509, 3.866], [-4.557, 1.509, 3.866], [-1.519, 1.509, 3.866], [-12.153, 5.727, 4.196], [-9.115, 5.727, 4.196], [-6.076, 5.727, 4.196], [-3.038, 5.727, 4.196], [-10.634, 4.734, 4.484], [-7.596, 4.734, 4.484], [-4.557, 4.734, 4.484], [-1.519, 4.734, 4.484], [-12.157, 1.868, 5.043], [-9.116, 1.87, 5.036], [-6.076, 1.88, 5.029], [-3.032, 1.877, 5.031], [-10.637, 4.263, 6.262], [-7.602, 4.257, 6.252], [-4.549, 4.256, 6.264], [-1.516, 4.272, 6.262], [-3.037, 1.4, 6.795], [-6.067, 1.422, 6.801], [-12.159, 1.412, 6.815], [-9.113, 1.42, 6.81], [-4.554, 0.394, 7.056], [-10.636, 0.427, 7.133], [-7.591, 0.429, 7.134], [-1.521, 0.412, 7.176], [-9.109, 4.643, 7.389], [-6.079, 4.609, 7.393], [-12.157, 4.628, 7.402], [-3.035, 4.605, 7.409], [-9.104, 2.769, 8.115], [-3.003, 2.724, 8.114], [-6.098, 2.745, 8.118], [-12.173, 2.732, 8.152], [-7.565, 4.838, 8.792], [-10.676, 4.837, 8.8], [-1.524, 4.786, 8.826], [-4.529, 4.757, 8.844], [-10.57, 2.987, 9.509], [-1.565, 2.878, 9.512], [-7.589, 2.962, 9.562], [-4.565, 2.931, 9.644], [-4.533, 1.004, 9.703], [-10.623, 1.13, 9.898], [-7.674, 0.981, 9.957], [-6.083, 0.071, 10.026], [-1.443, 0.944, 10.064], [-4.555, 6.128, 10.062], [-13.568, 6.113, 10.103], [-10.706, 6.122, 10.164], [-9.099, 3.523, 10.632], [-12.158, 3.264, 10.714], [-6.106, 3.141, 10.744], [-3.005, 3.13, 10.768], [-12.167, 4.774, 11.725], [-2.974, 1.959, 12.279], [-4.9, 5.69, 12.388], [-7.315, 6.022, 12.435], [-6.531, 2.372, 12.48], [-8.857, 3.818, 12.494], [-8.708, 1.519, 13.024], [-9.378, 4.815, 14.588], [-5.975, 3.337, 14.633], [-2.566, 2.119, 14.596], [-11.404, 0.462, 14.546], [-9.072, 1.026, 15.356], [-7.175, 5.486, 15.551], [-12.491, 2.494, 15.531], [-3.787, 4.057, 15.521], [-6.722, 1.615, 16.088], [-10.216, 3.206, 16.084], [-1.464, 4.795, 15.868], [-3.346, 0.15, 15.862], [-7.502, 4.695, 17.86], [-9.426, 0.125, 17.7], [-0.705, 1.652, 17.841], [-4.072, 3.142, 17.808], [-9.84, 4.066, 18.507], [-13.226, 5.602, 18.459], [-2.996, 0.962, 18.48], [-6.384, 2.485, 18.489], [-5.261, 0.29, 19.293], [-8.725, 1.849, 19.144], [-12.15, 3.442, 19.194], [-3.351, 4.941, 19.138], [-9.529, 4.902, 20.944], [-11.406, 0.333, 21.128], [-2.568, 1.832, 21.141], [-5.937, 3.327, 20.884]]}, "structure_relaxed_in_r2scan": {"lattice_angstrom": [[-1.519, 6.128, 0.0], [-12.153, 0.0, 0.0], [3.561, 2.872, 37.047]], "species": ["Cu", "Cu", "Cu", "Cu", "Se", "Se", "Se", "Se", "Se", "Se", "Cu", "Cu", "Se", "Se", "O", "O", "O", "O", "Ga", "Ga", "Ga", "Ga", "O", "O", "O", "O", "Ga", "Ga", "Ga", "Ga", "O", "O", "O", "O", "O", "O", "O", "O", "Ga", "Ga", "Ga", "Ga", "O", "O", "O", "O", "Ga", "Ga", "Ga", "Ga", "O", "O", "O", "O", "O", "O", "O", "O", "Ga", "Ga", "Ga", "Ga", "O", "O", "O", "O", "Ga", "Ga", "Ga", "Ga", "O", "O", "O", "O", "O", "O", "O", "O", "Ga", "Ga", "Ga", "Ga", "O", "O", "O", "O", "Ga", "Ga", "Ga", "Ga", "O", "O", "O", "O", "O", "O", "O", "O", "Ga", "Ga", "Ga", "Ga", "O", "O", "O", "O", "Ga", "Ga", "Ga", "Ga", "O", "O", "O", "O", "O", "O", "O", "O", "Ga", "Ga", "Ga", "Ga", "O", "O", "O", "O", "Ga", "Ga", "Ga", "Ga", "O", "O", "O", "O", "O", "O", "O", "O", "Ga", "Ga", "Ga", "Ga", "O", "O", "O", "O", "Ga", "Ga", "Ga", "Ga", "O", "O", "O", "O", "O", "O", "O", "O", "Ga", "Ga", "Ga", "Ga", "O", "O", "O", "Ga", "O", "Ga", "Ga", "Ga", "O", "O", "O", "O", "Se", "Cu", "Se", "Se", "Cu", "Cu", "Se", "Se", "Se", "Se", "Se", "Cu", "Cu", "Cu", "Cu", "Se", "Se", "Se", "Se", "Se", "Se", "Se", "Se", "Cu", "Cu", "Cu", "Cu", "Se", "Se", "Se", "Se", "Se", "Se", "Se", "Se"], "cartesian_positions_angstrom": [[-7.213, 1.207, -15.507], [-5.32, 5.893, -15.387], [-1.94, 4.274, -15.511], [-10.672, 2.561, -15.336], [-8.375, 3.209, -14.553], [-11.873, 4.886, -14.644], [-5.047, 1.777, -14.515], [-1.591, 0.297, -14.544], [-10.852, 1.842, -12.988], [-1.704, 3.749, -12.457], [-12.306, 5.689, -12.47], [-0.986, 1.343, -12.397], [-5.829, 4.726, -11.757], [-9.417, 4.721, -11.752], [-1.493, 0.308, -10.734], [-4.504, 0.086, -10.718], [-7.64, 0.072, -10.68], [-12.164, 6.086, -10.604], [-7.598, 3.378, -10.268], [-1.528, 3.378, -10.144], [-10.562, 3.352, -10.105], [-4.641, 3.374, -10.097], [-6.119, 2.249, -9.974], [-3.117, 2.408, -9.89], [-9.059, 2.289, -9.87], [-12.105, 2.421, -9.857], [-12.161, 0.446, -9.576], [-2.952, 0.503, -9.555], [-9.173, 0.426, -9.493], [-6.086, 0.415, -9.478], [-7.577, 4.663, -8.865], [-4.551, 4.714, -8.8], [-1.556, 4.675, -8.795], [-10.618, 4.665, -8.749], [-4.562, 0.629, -8.143], [-1.523, 0.645, -8.1], [-7.58, 0.6, -8.104], [-10.645, 0.621, -8.092], [-6.063, 4.865, -7.431], [-3.036, 4.869, -7.42], [-12.162, 4.86, -7.411], [-9.126, 4.848, -7.403], [-6.07, 2.94, -7.141], [-9.114, 2.937, -7.091], [-3.045, 2.949, -7.084], [-12.155, 2.954, -7.065], [-7.59, 1.952, -6.815], [-4.556, 1.947, -6.811], [-10.64, 1.952, -6.794], [-1.522, 1.963, -6.791], [-1.524, 5.225, -6.249], [-10.636, 5.231, -6.241], [-7.588, 5.194, -6.27], [-4.562, 5.222, -6.254], [-10.634, 1.495, -5.017], [-7.59, 1.502, -5.031], [-4.561, 1.494, -5.03], [-1.521, 1.493, -5.017], [-1.519, 4.751, -4.484], [-10.634, 4.751, -4.484], [-7.596, 4.751, -4.484], [-4.557, 4.751, -4.484], [-12.153, 3.757, -4.196], [-9.115, 3.757, -4.196], [-6.076, 3.757, -4.196], [-3.038, 3.757, -4.196], [-12.153, 1.848, -3.866], [-9.115, 1.848, -3.866], [-6.076, 1.848, -3.866], [-3.038, 1.848, -3.866], [-1.519, 6.085, -3.178], [-10.634, 6.085, -3.178], [-7.596, 6.085, -3.178], [-4.557, 6.085, -3.178], [-10.634, 2.013, -2.462], [-7.596, 2.013, -2.462], [-4.557, 2.013, -2.462], [-1.519, 2.013, -2.462], [-10.634, 0.123, -1.775], [-7.596, 0.123, -1.775], [-4.557, 0.123, -1.775], [-1.519, 0.123, -1.775], [-12.153, 4.341, -1.445], [-9.115, 4.341, -1.445], [-6.076, 4.341, -1.445], [-3.038, 4.341, -1.445], [-10.634, 3.348, -1.156], [-7.596, 3.348, -1.156], [-4.557, 3.348, -1.156], [-1.519, 3.348, -1.156], [-12.153, 0.476, -0.616], [-9.115, 0.476, -0.616], [-6.076, 0.476, -0.616], [-3.038, 0.476, -0.616], [-10.634, 2.88, 0.616], [-7.596, 2.88, 0.616], [-4.557, 2.88, 0.616], [-1.519, 2.88, 0.616], [-12.153, 0.008, 1.156], [-9.115, 0.008, 1.156], [-6.076, 0.008, 1.156], [-3.038, 0.008, 1.156], [-12.153, 5.143, 1.445], [-9.115, 5.143, 1.445], [-6.076, 5.143, 1.445], [-3.038, 5.143, 1.445], [-12.153, 3.233, 1.775], [-9.115, 3.233, 1.775], [-6.076, 3.233, 1.775], [-3.038, 3.233, 1.775], [-12.153, 1.343, 2.462], [-9.115, 1.343, 2.462], [-6.076, 1.343, 2.462], [-3.038, 1.343, 2.462], [-10.634, 3.399, 3.178], [-7.596, 3.399, 3.178], [-4.557, 3.399, 3.178], [-1.519, 3.399, 3.178], [-10.634, 1.509, 3.866], [-7.596, 1.509, 3.866], [-4.557, 1.509, 3.866], [-1.519, 1.509, 3.866], [-12.153, 5.727, 4.196], [-9.115, 5.727, 4.196], [-6.076, 5.727, 4.196], [-3.038, 5.727, 4.196], [-10.634, 4.734, 4.484], [-7.596, 4.734, 4.484], [-4.557, 4.734, 4.484], [-1.519, 4.734, 4.484], [-12.157, 1.855, 5.034], [-9.118, 1.858, 5.028], [-6.077, 1.868, 5.018], [-3.033, 1.863, 5.022], [-10.64, 4.27, 6.258], [-7.609, 4.261, 6.246], [-4.552, 4.257, 6.255], [-1.515, 4.277, 6.255], [-3.042, 1.391, 6.796], [-6.069, 1.415, 6.8], [-12.163, 1.406, 6.815], [-9.119, 1.418, 6.813], [-4.558, 0.386, 7.027], [-10.64, 0.422, 7.113], [-7.597, 0.425, 7.096], [-1.524, 0.403, 7.143], [-9.113, 4.647, 7.406], [-6.084, 4.604, 7.403], [-12.157, 4.624, 7.415], [-3.039, 4.598, 7.414], [-9.115, 2.77, 8.106], [-3.003, 2.72, 8.099], [-6.104, 2.744, 8.095], [-12.176, 2.73, 8.139], [-7.575, 4.843, 8.788], [-10.681, 4.847, 8.803], [-1.532, 4.786, 8.812], [-4.536, 4.76, 8.828], [-10.581, 2.986, 9.515], [-1.575, 2.866, 9.511], [-7.606, 2.957, 9.56], [-4.578, 2.924, 9.638], [-4.542, 0.998, 9.672], [-10.636, 1.126, 9.888], [-7.68, 0.977, 9.898], [-6.089, 0.076, 10.051], [-1.45, 0.939, 10.024], [-4.569, 6.128, 10.074], [-13.578, 6.11, 10.1], [-10.711, 6.137, 10.201], [-9.111, 3.51, 10.619], [-12.177, 3.259, 10.692], [-6.122, 3.135, 10.704], [-3.018, 3.102, 10.746], [-12.193, 4.76, 11.725], [-2.978, 2.041, 12.347], [-4.876, 5.685, 12.384], [-7.302, 6.093, 12.463], [-6.446, 2.452, 12.499], [-8.897, 3.798, 12.493], [-8.685, 1.484, 12.968], [-9.339, 4.772, 14.616], [-5.959, 3.303, 14.648], [-2.549, 2.102, 14.635], [-11.372, 0.451, 14.515], [-9.053, 0.95, 15.327], [-7.197, 5.47, 15.618], [-12.47, 2.49, 15.552], [-3.788, 4.02, 15.567], [-6.735, 1.586, 16.069], [-10.208, 3.143, 16.066], [-1.487, 4.769, 15.823], [-3.379, 0.094, 15.851], [-7.496, 4.666, 17.934], [-9.411, 0.072, 17.726], [-0.696, 1.624, 17.886], [-4.08, 3.107, 17.874], [-9.817, 4.03, 18.576], [-13.219, 5.552, 18.398], [-3.007, 0.888, 18.346], [-6.376, 2.455, 18.531], [-5.212, 0.287, 19.328], [-8.701, 1.813, 19.161], [-12.125, 3.446, 19.228], [-3.322, 4.936, 19.168], [-9.464, 4.903, 21.057], [-11.345, 0.356, 21.266], [-2.501, 1.85, 21.333], [-5.898, 3.312, 20.986]]}}, {"contact_face": "(010)", "contact_strains_percent": [2.0, -3.7], "area_angstrom2": 37.2, "formula": "Cu8Ga32O48Se16", "electron_barrier_eV": 1.05, "hole_barrier_eV": 3.14, "interface_energy_J_per_m2": 1.43, "k_mesh": [4, 4, 1], "largest_force_eV_per_angstrom": 0.181, "relaxation_settled": true, "thickest_mixed_layer_angstrom": 0.0, "contact_atoms": 24, "contact_atoms_over_3.6_angstrom_from_the_semiconductors": 18, "structure_from_the_learned_potential": {"lattice_angstrom": [[-6.077, 0.0, 0.0], [1.519, -6.128, 0.0], [-0.612, -1.693, 37.089]], "species": ["Se", "Se", "Cu", "Cu", "Se", "Se", "Se", "Cu", "Se", "O", "O", "Ga", "Ga", "O", "O", "Ga", "Ga", "O", "O", "O", "O", "Ga", "Ga", "O", "O", "Ga", "Ga", "O", "O", "O", "O", "Ga", "Ga", "O", "O", "Ga", "Ga", "O", "O", "O", "O", "Ga", "Ga", "O", "O", "Ga", "Ga", "O", "O", "O", "O", "Ga", "Ga", "O", "O", "Ga", "Ga", "O", "O", "O", "O", "Ga", "Ga", "O", "O", "Ga", "Ga", "O", "O", "O", "O", "Ga", "Ga", "O", "O", "Ga", "Ga", "O", "O", "O", "O", "Ga", "Ga", "O", "O", "Ga", "Ga", "O", "O", "Se", "Se", "Cu", "Se", "Se", "Cu", "Cu", "Se", "Se", "Se", "Se", "Cu", "Cu", "Se", "Se"], "cartesian_positions_angstrom": [[-3.657, -4.43, -15.899], [-1.35, -1.361, -15.841], [-3.729, -1.944, -15.467], [0.049, -4.969, -15.46], [0.16, -2.63, -14.55], [-2.15, -5.667, -14.531], [-2.868, -2.504, -12.464], [-2.715, -5.071, -12.382], [-0.873, -1.23, -11.996], [0.069, -6.096, -10.737], [-3.052, -5.946, -10.707], [-0.07, -2.719, -10.112], [-3.074, -2.847, -10.103], [-4.657, -3.755, -9.995], [-1.511, -3.816, -9.875], [-1.553, -5.733, -9.542], [-4.52, -5.655, -9.498], [-3.042, -1.47, -8.864], [0.007, -1.427, -8.801], [-0.007, -5.515, -8.166], [-3.041, -5.504, -8.106], [-1.514, -1.274, -7.406], [-4.565, -1.279, -7.395], [-4.558, -3.205, -7.172], [-1.516, -3.189, -7.138], [-0.003, -4.192, -6.815], [-3.034, -4.173, -6.784], [-0.003, -0.906, -6.264], [-3.038, -0.922, -6.279], [-3.038, -4.65, -5.033], [-0.0, -4.648, -5.049], [0.0, -1.377, -4.484], [-3.038, -1.377, -4.484], [-4.557, -2.371, -4.196], [-1.519, -2.371, -4.196], [-4.557, -4.28, -3.866], [-1.519, -4.28, -3.866], [-0.0, -0.043, -3.178], [-3.038, -0.043, -3.178], [-3.038, -4.115, -2.462], [-0.0, -4.115, -2.462], [-3.038, -6.005, -1.775], [0.0, -6.005, -1.775], [-4.557, -1.787, -1.445], [-1.519, -1.787, -1.445], [-3.038, -2.78, -1.156], [-0.0, -2.78, -1.156], [-4.557, -5.652, -0.616], [-1.519, -5.652, -0.616], [-3.038, -3.248, 0.616], [0.0, -3.248, 0.616], [-4.557, -6.119, 1.156], [-1.519, -6.119, 1.156], [-4.557, -0.985, 1.445], [-1.519, -0.985, 1.445], [-4.557, -2.894, 1.775], [-1.519, -2.894, 1.775], [-4.557, -4.785, 2.462], [-1.519, -4.785, 2.462], [-3.038, -2.729, 3.178], [-0.0, -2.729, 3.178], [-3.038, -4.619, 3.866], [0.0, -4.619, 3.866], [-4.557, -0.401, 4.196], [-1.519, -0.401, 4.196], [-3.038, -1.394, 4.484], [-0.0, -1.394, 4.484], [-4.558, -4.249, 5.05], [-1.519, -4.248, 5.031], [-3.042, -1.842, 6.282], [0.006, -1.862, 6.266], [-1.522, -4.727, 6.779], [-4.555, -4.706, 6.813], [-3.041, -5.698, 7.148], [0.001, -5.691, 7.173], [-1.513, -1.488, 7.397], [-4.561, -1.484, 7.414], [-1.521, -3.393, 8.093], [-4.551, -3.394, 8.182], [0.003, -1.332, 8.791], [-3.059, -1.297, 8.867], [-0.042, -3.256, 9.473], [-3.011, -3.175, 9.532], [-3.046, -5.078, 9.94], [0.085, -5.153, 10.011], [-6.012, -0.05, 10.11], [-1.493, -6.064, 10.144], [-1.502, -2.912, 10.63], [-4.673, -2.818, 10.763], [-5.27, -1.606, 12.001], [-3.142, -0.507, 12.461], [-1.654, -2.486, 12.475], [-4.382, -6.034, 14.719], [-2.054, -2.936, 14.699], [-4.26, -3.675, 15.611], [-1.992, -0.583, 15.649], [-4.375, -1.165, 15.989], [-0.536, -4.239, 15.981], [-3.548, -4.244, 17.928], [-1.287, -1.191, 17.962], [-5.072, -0.573, 18.642], [-1.253, -3.646, 18.605], [-5.036, -3.037, 19.288], [-2.774, 0.027, 19.307]]}, "structure_relaxed_in_r2scan": {"lattice_angstrom": [[-6.077, 0.0, 0.0], [1.519, -6.128, 0.0], [-0.736, -1.599, 37.031]], "species": ["Se", "Se", "Cu", "Cu", "Se", "Se", "Se", "Cu", "Se", "O", "O", "Ga", "Ga", "O", "O", "Ga", "Ga", "O", "O", "O", "O", "Ga", "Ga", "O", "O", "Ga", "Ga", "O", "O", "O", "O", "Ga", "Ga", "O", "O", "Ga", "Ga", "O", "O", "O", "O", "Ga", "Ga", "O", "O", "Ga", "Ga", "O", "O", "O", "O", "Ga", "Ga", "O", "O", "Ga", "Ga", "O", "O", "O", "O", "Ga", "Ga", "O", "O", "Ga", "Ga", "O", "O", "O", "O", "Ga", "Ga", "O", "O", "Ga", "Ga", "O", "O", "O", "O", "Ga", "Ga", "O", "O", "Ga", "Ga", "O", "O", "Se", "Se", "Cu", "Se", "Se", "Cu", "Cu", "Se", "Se", "Se", "Se", "Cu", "Cu", "Se", "Se"], "cartesian_positions_angstrom": [[-3.752, -4.459, -15.881], [-1.409, -1.474, -15.798], [-3.788, -1.999, -15.482], [0.021, -5.094, -15.48], [0.132, -2.674, -14.42], [-2.201, -5.715, -14.534], [-2.843, -2.512, -12.448], [-2.737, -5.199, -12.393], [-0.757, -1.358, -12.177], [0.043, -6.08, -10.664], [-3.036, -5.96, -10.688], [-0.048, -2.719, -10.125], [-3.044, -2.822, -10.082], [-4.625, -3.737, -9.998], [-1.493, -3.788, -9.832], [-1.506, -5.729, -9.578], [-4.543, -5.666, -9.549], [-3.047, -1.467, -8.816], [0.013, -1.437, -8.797], [0.002, -5.504, -8.12], [-3.046, -5.495, -8.103], [-1.516, -1.25, -7.409], [-4.56, -1.254, -7.414], [-4.556, -3.183, -7.127], [-1.521, -3.164, -7.083], [-0.003, -4.17, -6.813], [-3.036, -4.171, -6.798], [0.002, -0.907, -6.25], [-3.042, -0.908, -6.256], [-3.039, -4.63, -5.022], [0.001, -4.626, -5.031], [0.0, -1.377, -4.484], [-3.038, -1.377, -4.484], [-4.557, -2.371, -4.196], [-1.519, -2.371, -4.196], [-4.557, -4.28, -3.866], [-1.519, -4.28, -3.866], [0.0, -0.043, -3.178], [-3.038, -0.043, -3.178], [-3.038, -4.115, -2.462], [0.0, -4.115, -2.462], [-3.038, -6.005, -1.775], [0.0, -6.005, -1.775], [-4.557, -1.787, -1.445], [-1.519, -1.787, -1.445], [-3.038, -2.78, -1.156], [0.0, -2.78, -1.156], [-4.557, -5.652, -0.616], [-1.519, -5.652, -0.616], [-3.038, -3.248, 0.616], [0.0, -3.248, 0.616], [-4.557, -6.119, 1.156], [-1.519, -6.119, 1.156], [-4.557, -0.985, 1.445], [-1.519, -0.985, 1.445], [-4.557, -2.894, 1.775], [-1.519, -2.894, 1.775], [-4.557, -4.785, 2.462], [-1.519, -4.785, 2.462], [-3.038, -2.729, 3.178], [0.0, -2.729, 3.178], [-3.038, -4.619, 3.866], [0.0, -4.619, 3.866], [-4.557, -0.401, 4.196], [-1.519, -0.401, 4.196], [-3.038, -1.394, 4.484], [0.0, -1.394, 4.484], [-4.558, -4.271, 5.031], [-1.518, -4.266, 5.019], [-3.035, -1.862, 6.258], [0.002, -1.863, 6.252], [-1.519, -4.726, 6.792], [-4.554, -4.726, 6.811], [-3.035, -5.721, 7.094], [0.0, -5.712, 7.124], [-1.516, -1.51, 7.418], [-4.557, -1.508, 7.412], [-1.511, -3.404, 8.095], [-4.554, -3.4, 8.133], [0.005, -1.322, 8.783], [-3.041, -1.296, 8.813], [-0.015, -3.244, 9.522], [-3.057, -3.17, 9.577], [-3.051, -5.103, 9.899], [0.068, -5.166, 10.001], [-6.022, -0.052, 10.125], [-1.507, -6.086, 10.115], [-1.51, -2.892, 10.63], [-4.626, -2.822, 10.667], [-5.366, -1.486, 12.166], [-3.131, -0.519, 12.438], [-1.767, -2.613, 12.457], [-4.504, -6.118, 14.38], [-2.12, -2.997, 14.681], [-4.355, -3.638, 15.529], [-2.062, -0.618, 15.557], [-4.474, -1.14, 15.766], [-0.54, -4.32, 15.923], [-3.651, -4.274, 17.853], [-1.392, -1.211, 17.907], [-5.233, -0.535, 18.658], [-1.375, -3.657, 18.534], [-5.176, -2.995, 19.182], [-2.932, 0.048, 19.225]]}}], "notes_on_the_results": {"notes": ["the valence edge is the highest level on the k-mesh, without spin–orbit coupling, so the gap and the hole barrier may be a little over this method's converged values"]}, "run_times": ["structure search with the learned potential PET-MAD, 3 runs (103 to 213 atoms): 636 to 1,096 s each on 16 vCPUs (AMD EPYC).", "structure search with the learned potential PET-MAD, 2 runs (104 to 209 atoms): 521 to 902 s each on 16 vCPUs (Intel Xeon).", "r²SCAN relaxation of a contact's cell, 2 runs (104 to 209 atoms): 127 to 309 s each on 16 vCPUs (AMD EPYC).", "r²SCAN single point of a contact's cell (209 atoms): 243 s on 32 vCPUs (Intel Xeon).", "r²SCAN single point of the bulk semiconductor in the DFT code (10 atoms): 6 s on 16 vCPUs (AMD EPYC).", "r²SCAN single points of the bulk references in the DFT code, 6 runs (1 to 10 atoms): 5 to 11 s each on 8 vCPUs (AMD EPYC, Intel Xeon).", "r²SCAN single point of a contact's cell (104 atoms): 54 s on 16 vCPUs (AMD EPYC)."]}